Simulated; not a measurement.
{"formula": "Ca3Zn2P4", "space_group": "C2/m", "property": "lattice thermal conductivity", "of": {"temperature_K": 600}, "method": {"name": "the phonons' Boltzmann equation with three-phonon, four-phonon and isotope scattering but none by electrons, and wave-like tunnelling between branches, on forces from r²SCAN", "program": "The DFT code, phono3py 4.13 and FourPhonon 1.3, with our own scripts for the force constants", "known_error": "In our test of r²SCAN near 300 K on 7 crystals with such strongly damped phonons, it was typically a factor of 1.4 from the measured value, and mostly too low. None of those was a metal or a magnet, or held hydrogen."}, "notes": ["The crystal is taken as perfectly ordered, and any mixing of its elements on one kind of site, as in a solid solution, would usually lower the conductivity, and greatly if their masses differ widely.", "The conductivity is a mean over directions, for the perfect lattice as it is at 0 K, whether or not that survives to this temperature.", "The force constants were fitted to the forces in 158 randomly displaced supercells, without the long-range forces of Born charges, which need a gap.", "In r²SCAN the crystal has no gap, or one of under 0.1 eV. Heat that electrons carry, which is most of a good metal's, is left out, and so is their scattering of phonons. In our test, InAs, InSb and black phosphorus, whose calculated gaps are under 0.1 eV, came within 13% of their measured conductivities. Cu, TiC and θ-TaN came within 15% of the lattice's part in published calculations that have that scattering, but W was 4 times as high. Al was about 2 to 3.5 times as high as published even without it. TiN, HfN, TaC and NbC, which were checked for their high values, were 4 to 9 times as high as published lattice parts.", "The strongest bonds set the cubic forces' share, which says little of a loosely held atom.", "The carriers' medians are weighted by the heat that each mode carries, and that of the free path needn't be the product of the other two. These medians follow whichever modes still carry the heat, so more scattering can raise them.", "Branches are counted from the lowest at each wavevector.", "The phonons' mesh has 1,350 wavevectors, and a listed mode's share of the heat is that of all its equivalent wavevectors together. The modes nearest Γ also stand for the longer waves that the mesh misses, so their shares, and those of the lowest frequencies, depend on the mesh.", "Tunnelling between branches is in the conductivity, and is left out of the shares of the heat and of the medians.", "An element's sites are numbered in the order in which the structure lists them.", "The heat capacity and the diffusivity too are the vibrations' alone.", "The supercells' electrons are smeared by 0.2 eV, which weakens any anomaly that comes from the Fermi surface.", "Wavevectors q are in the reciprocal axes of the conventional cell."], "caution": "Some of these results are doubtful; see the notes after them.", "structure": {"cell": {"a": 15.06, "b": 4.046, "c": 6.514, "beta": 112.95}, "sites": [["Ca", "2a", 0, 0, 0], ["Ca", "4i", 0.1421, 0, 0.571], ["Zn", "4i", 0.3286, 0, 0.0287], ["P", "4i", 0.207, 0, 0.198], ["P", "4i", 0.4933, 0, 0.3223]], "relaxed_in": "r²SCAN", "starting_structure": "a calculated one, made by putting other elements into a structure from the Materials Project or the Crystallography Open Database and relaxing it with the learned potential PET-OMat"}, "values": {"conductivity_W_per_m_K": 2.0, "conductivity_by_axis_W_per_m_K": {"a": 1.7, "b": 2.4, "c": 1.6}, "principal_conductivities_W_per_m_K": [1.6, 1.9, 2.4], "isotopically_pure_conductivity_W_per_m_K": 2.0, "conductivity_in_100_nm_grains_W_per_m_K": 1.6, "conductivity_by_axis_within_one_100_nm_grain_W_per_m_K": {"a": 1.4, "b": 2.1, "c": 1.4}, "frequency_below_which_heat_is_carried_in_100_nm_grains_cm-1": {"50%": 75, "90%": 181}, "percent_of_heat_by_the_lowest_three_branches_in_100_nm_grains": 73, "lattice_thermal_diffusivity_mm2_per_s": 0.98, "isochoric_heat_capacity_MJ_per_m3_K": 2.0, "heat_carriers": {"median_free_path_nm": 11, "median_speed_km_per_s": 3.0, "median_lifetime_ps": 3.4, "percent_of_heat_capacity_that_carries_half_the_heat": 1.0}, "frequency_below_which_heat_is_carried_cm-1": {"50%": 66, "90%": 168}, "percent_of_heat_by_frequency_cm-1": {"0 to 25": 7, "25 to 50": 28, "50 to 75": 23, "75 to 100": 18, "100 to 125": 7, "125 to 150": 4, "150 to 175": 4, "175 to 200": 4, "200 to 225": 3, "over 225": 2}, "percent_of_heat_by_branch": {"1": 24, "2": 25, "3": 28, "4": 2, "5": 2, "6": 1, "7 to 27": 17}, "modes_that_carry_the_most_heat": [{"branch": 3, "at": "q = (0, 1/15, 0)", "equivalent_wavevectors": 2, "frequency_cm-1": 33, "speed_km_per_s": 5.9, "lifetime_ps": 20, "percent_of_heat": 2.7}, {"branch": 3, "at": "q = (1/5, 0, 0)", "equivalent_wavevectors": 2, "frequency_cm-1": 30, "speed_km_per_s": 6.1, "lifetime_ps": 18, "percent_of_heat": 2.1}, {"branch": 3, "at": "q = (0, 0, 1/9)", "equivalent_wavevectors": 2, "frequency_cm-1": 37, "speed_km_per_s": 5.9, "lifetime_ps": 15, "percent_of_heat": 2.0}, {"branch": 3, "at": "q = (1/5, 1/15, 0)", "equivalent_wavevectors": 4, "frequency_cm-1": 43, "speed_km_per_s": 5.8, "lifetime_ps": 8.3, "percent_of_heat": 1.7}, {"branch": 3, "at": "q = (1/5, 0, −1/9)", "equivalent_wavevectors": 2, "frequency_cm-1": 34, "speed_km_per_s": 5.4, "lifetime_ps": 14, "percent_of_heat": 1.6}, {"branch": 2, "at": "q = (1/5, 0, 0)", "equivalent_wavevectors": 2, "frequency_cm-1": 19, "speed_km_per_s": 3.8, "lifetime_ps": 29, "percent_of_heat": 1.3}, {"branch": 1, "at": "q = (1/5, 1/15, −1/9)", "equivalent_wavevectors": 4, "frequency_cm-1": 27, "speed_km_per_s": 3.1, "lifetime_ps": 20, "percent_of_heat": 1.3}, {"branch": 2, "at": "q = (1/5, 0, −1/9)", "equivalent_wavevectors": 2, "frequency_cm-1": 22, "speed_km_per_s": 3.6, "lifetime_ps": 23, "percent_of_heat": 1.2}], "heat_capacity_weighted_anharmonic_linewidth_percent_of_frequency": 4.4, "cubic_forces_at_classical_thermal_displacements_percent_of_harmonic": 30, "four_phonon_percent_of_heat_carrying_phonons_scattering": 11, "tunnelling_percent_of_conductivity": 14}, "ground_state": {"method": "r²SCAN", "program": "dft", "energy_above_hull_meV_per_atom": 27, "magnetic_order": "none"}, "notes_on_the_results": {"notes": ["The direction of the lowest principal value lies 26° from c.", "The conductivity would be 12% higher without four-phonon scattering, and 1% lower in the relaxation-time approximation.", "Our own correction for the longest sound waves, which phono3py's mesh samples poorly, gives 9% of the conductivity.", "The grains' walls are taken to scatter every phonon. The conductivity in grains includes 0.27 W/(m K) of tunnelling, which was calculated again with the walls' scattering added to the modes' widths. The values by axis within one grain include tunnelling.", "Tunnelling isn't calculated again for the mean values without four-phonon scattering and with one isotope of each element, but is held at 0.27 W/(m K).", "By the fitted force constants, the lowest optical mode at Γ is 105 cm⁻¹, moving the atoms mostly along b, with 67% of its kinetic energy on Zn and 31% on P (22% on P1); and the lowest mode of the waves that double the cell, at the zone-boundary point q = (1, 0, 0), is 68 cm⁻¹, moving the atoms mostly along b, with 55% of its kinetic energy on Zn, 25% on P (22% on P1) and 19% on Ca (19% on Ca2). A mode can be low because its atoms are heavy, so these shares needn't show which atom is held most loosely.", "At 600 K its phonons are strongly damped. Heat then also shifts their frequencies, which is left out, and can change the value by a third or more.", "A separate calculation of its harmonic spectrum, by frozen waves, found no imaginary mode at its own wavevectors.", "The remaining notes are on the crystal's structure and ground state.", "The ground state's bands, in r²SCAN, touch or overlap only slightly, and that functional can close a real gap."]}, "run_times": {"this_property": ["Drawing of randomly displaced supercells: 2 s on 4 vCPUs (AMD EPYC).", "r²SCAN single point, 162 runs: from 9 s (27 atoms, 24 k-points) to 43 s (45 atoms, 60 k-points) on 16 vCPUs, summing to 48 min.", "phono3py and FourPhonon, phonon Boltzmann transport with three-phonon scattering and randomly sampled four-phonon processes, after a fit of force constants to given forces (9 atoms, 1,350 three-phonon q-points): 5.7 min on 16 vCPUs (AMD EPYC).", "Together these used 14 vCPU-hours."]}}